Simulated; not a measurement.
{"formula": "V(CN2)F", "space_group": "Cmcm", "property": "refractive index and optical absorption", "method": {"name": "r²SCAN+rVV10 by independent particles, moved to HSE06's gap, without excitons, local fields, phonons or spin–orbit coupling", "program": "dft", "known_error": "We have no test on magnets, and in our tests on 54 other crystals with direct gaps over 1.2 eV, it missed the refractive index measured below the gap by 3% on average."}, "notes": ["The onsets share the error of HSE06's gap. In our tests on 44 magnetic insulators of 3d metals, HSE06 missed the measured gap, mostly an edge of absorption, by 0.7 eV on average, and was usually too wide.", "The remaining notes are on the crystal's structure and ground state.", "Without a U, the gap in r²SCAN+rVV10 of a compound with moments on an open d shell can be several times too narrow.", "r²SCAN+rVV10 can choose the wrong magnetic order, or give one to a crystal that really has none."], "caution": "Some of these results are doubtful; see the notes after them.", "structure": {"cell": {"a": 2.829, "b": 9.47, "c": 7.935}, "sites": [["V", "4c", 0, 0.3112, 0.25], ["C", "4a", 0, 0, 0], ["N", "8f", 0, 0.1067, 0.5856], ["F", "4c", 0, 0.6612, 0.25]], "relaxed_in": "r²SCAN+rVV10", "starting_structure": "a calculated one from the Alexandria database"}, "values": {"refractive_index_at_long_wavelengths": 2.33, "electronic_permittivity": 5.41, "refractive_index_at_589_nm": 2.51, "refractive_index_at_589_nm_by_polarisation": {"along a": 2.11, "along b": 2.65, "along c": 2.72}, "birefringence_at_long_wavelengths": 0.422, "birefringence_at_589_nm": 0.607, "abbe_number": 7.3, "onset_of_direct_absorption_at_1_per_μm_eV": 2.95, "onset_above_band_gap_eV": 0.19, "onset_of_direct_absorption_at_10_per_μm_eV": 3.06, "direct_absorption_at_589_nm_per_μm": 0, "efficiency_of_an_ideal_solar_cell_0.5_μm_thick_by_direct_absorption_percent": 4.9}, "ground_state": {"method": "r²SCAN+rVV10", "program": "dft", "energy_above_hull_meV_per_atom": 245, "magnetic_order": "antiferromagnetic"}, "notes_on_the_results": {"notes": ["Every transition is moved up by 1.88 eV, which makes the least direct gap 2.92 eV, as in HSE06. The band gap in HSE06 is 2.76 eV, and without phonons nothing is absorbed between the two.", "The transition across r²SCAN+rVV10's least direct gap is forbidden or nearly so: its Kane energy 2|p|²/m is under 0.01 eV. The first transition at that point whose mean Kane energy is 1 eV or more lies 2.92 eV higher.", "Some polarisation reaches 1 per μm at 2.93 eV, and at 3.10 eV all of them do, a spread of 0.17 eV. By axis, it is first reached at 3.10 eV along a, 2.95 eV along b and 2.93 eV along c.", "Up to 10 eV, the mean ε₂, smoothed by 0.1 eV, has 5 peaks, of which the lowest in energy and the most prominent are 9.5 at 3.3 eV, 7.1 at 5.7 eV, 5.7 at 6.7 eV and 3.5 at 8.0 eV.", "Sunlight (AM1.5G) offers 3.4 mA/cm² above the band gap of 2.76 eV, of which a film 500 nm thick on a mirror, with no reflection at its front, absorbs 2.2 by direct transitions. With only the radiative loss of a perfect absorber with that gap, a film's efficiency would be 4.9%. That is as uncertain as the absorption near the edge.", "The shift exceeds the gap that it corrects, so the strength of the absorption near the edge is uncertain. Where that absorption is strong, the index is uncertain too, even at long wavelengths. In a magnet one shift for all transitions is crude, and those within an ion's own shell, which colour many such crystals, are missing. Local fields would lower the index and the absorption most for light polarised perpendicular to its layers. In our tests on four layered semiconductors, that index less the one within the layers was 0.2 to 0.6 too high, so a large birefringence may be half the real one, and a small one many times too small or of the wrong sign.", "The order of its spins splits polarisations that the given structure makes alike, so the spread of the onsets is unsure, and the birefringence may owe something to that order."]}, "run_times": {"this_property": ["HSE06 single point with band energies (20 atoms, 40 k-points, bands at 6 k-points, spin-polarised): 39 s on 16 vCPUs (AMD EPYC).", "r²SCAN+rVV10 single point with independent-particle optics (20 atoms, 180 k-points, 139 bands, k·p interpolation between the k-points, spin-polarised): 82 s on 16 vCPUs (AMD EPYC).", "r²SCAN+rVV10 single point with independent-particle optics (20 atoms, 180 k-points, 1 k-point for the optics, 45 empty bands, spin-polarised): 31 s on 16 vCPUs (AMD EPYC).", "Together these used 41 vCPU-minutes."]}}